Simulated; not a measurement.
{"formula": "SrBi2Ta2O9", "space_group": "Cmc2_1", "property": "band gap", "method": {"name": "HSE06, without phonons or spin–orbit coupling, but for the values that name the coupling", "program": "dft", "known_error": "In our tests on 25 oxides of early transition metals to which it gave 2 to 4 eV, HSE06 missed the measured gap, mostly an edge of absorption, by 0.4 eV on average, and was usually too wide."}, "notes": ["The change that spin–orbit coupling makes to the gap is from HSE06 made self-consistent with it.", "Coordinates of k are in the reciprocal axes of the conventional cell."], "structure": {"cell": {"a": 25.135, "b": 5.552, "c": 5.558}, "sites": [["Sr", "4a", 0, 0.2479, 0], ["Bi", "8b", 0.1999, 0.2819, 0.0868], ["Ta", "8b", 0.0833, 0.2521, 0.497], ["O", "4a", 0, 0.2068, 0.4828], ["O", "8b", 0.0675, 0.491, 0.7453], ["O", "8b", 0.0836, 0.0133, 0.2252], ["O", "8b", 0.1567, 0.3169, 0.4772], ["O", "8b", 0.2502, 0.0203, 0.2955]], "relaxed_in": "r²SCAN", "starting_structure": "a measured one from the Crystallography Open Database"}, "values": {"band_gap_eV": 3.78, "gap_type": "direct", "valence_top_at": "zone-boundary point k = (1, 0, 0)", "conduction_bottom_at": "zone-boundary point k = (1, 0, 0)", "least_direct_gap_eV": 3.78, "band_gap_with_spin_orbit_eV": 3.77, "gap_type_with_spin_orbit": "indirect", "least_direct_gap_with_spin_orbit_eV": 3.82}, "measured": ["The measured band gap is 4.1 eV, at room temperature, by spectroscopic ellipsometry, on a film, taken here to be of the form with space group Cmc2_1 (Bahng et al., Applied Physics Letters, 2001).", "A measured gap includes the effects of vibrations and of spin–orbit coupling, which usually narrow it, and an optical one is lower again by the exciton's binding. Where the gap is indirect, a value that isn't said to be direct or indirect may be the lowest direct gap.", "Measured: band gap 3.94 eV (photoconductivity)."], "ground_state": {"method": "r²SCAN", "program": "dft", "energy_above_hull_meV_per_atom": 0, "band_gap_eV": 2.95, "band_gap_with_spin_orbit_eV": 2.93, "magnetic_order": "none"}, "notes_on_the_results": {"notes": ["The valence bands are as high at the zone-boundary point k = (0.5, 0.5, 0.5), to within 0.01 eV.", "The conduction bands are as low at Γ, to within 0.01 eV."]}, "run_times": {"this_property": ["HSE06 single point (28 atoms, 36 k-points): 96 s on 16 vCPUs (AMD EPYC).", "HSE06 single point with band energies (28 atoms, 15 k-points, bands at 2 k-points): 59 s on 16 vCPUs (AMD EPYC).", "HSE06+SOC single point with band energies (28 atoms, 15 k-points, bands at 2 k-points): 9.6 min on 8 vCPUs (AMD EPYC).", "Together these used 2.0 vCPU-hours."]}}